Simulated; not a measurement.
{"material": "amorphous SiO₂/largely crystalline HfO₂ with an oxide layer of 75% Nb and 25% Li", "family": "dipole layers between amorphous silica and largely crystalline hafnia", "design": {"dopant": "Li", "codopant": "Nb", "share": 75}, "added_cations_1e14_per_cm2": {"Li": 1.81, "Nb": 5.44}, "method": "Learned potentials made this structure. NEP89 quenched the two films, and PET-MAD relaxed them, and then, with every mass set to 25 u, melted the middle of the stack at 5000 K, held it at 3200 K for 4.5 ps, cooled it to 1400 K in 9 ps and then to 100 K, and relaxed it. r²SCAN at 500 eV (PAW, Γ point, dipole correction) then relaxed it for up to 12 steps, towards 0.12 eV/Å. Atoms tagged 0 stayed where the potentials put them, and those tagged 2 moved as one body. The undoped stacks' and crystalline oxides' values were calculated beforehand in the DFT code, with the same PAW files. A threshold shift is the vacuum step of a blank, which is the same stack with a layer of HfO₂, less this stack's.", "check_against_measurements": "This method missed its check: for six elements, differences between mean shifts were 0.32 V off, where 0.25 was allowed and predicting no change gives 0.44. That supports a large change's direction, and not its size. The other quantities are unchecked. No measured shift was compared for Li. No measured shift was compared for Nb.", "limits": "There is no silicon channel, gate metal or fixed charge, and the layer was put at the interface by hand. The potentials have no explicit long-range electrostatics. PET-MAD's energies favour large dipoles more than r²SCAN's do, so it probably exaggerates differences between layers. The slab's free faces can set its gap. The melt's height is fixed by an assumed volume for each oxide, which the added thickness mostly repeats.", "note": "This is one small glass. Its step scatters from glass to glass by 0.6 to 1.2 V, depending on the layer, so only the mean of many is a prediction. A state's shares are as the DFT code divides it among the atoms, and another division would give other shares.", "zero_of_the_shifts": "The blank only adds HfO₂ to HfO₂, which should shift nothing, yet its vacuum step lies 0.26 ± 0.05 V from that of the stack with no layer, for an unknown cause. So the zero of these shifts is unsure by about that much, and those from the blank were mostly more negative than the measured ones.", "threshold_shift_of_all_cells_V": {"mean": -0.38, "standard_error": 0.066, "cells": 128, "mean_from_the_stack_with_no_layer": -0.116}, "r2SCAN": {"vacuum_step_hafnia_less_silica_eV": -1.275, "slab_gap_eV": 3.353, "highest_filled_state_shares": {"Si": 0.0, "O": 0.95, "Hf": 0.04, "Li": 0.0, "Nb": 0.0}, "lowest_empty_state_shares": {"Si": 0.0, "O": 0.33, "Hf": 0.03, "Li": 0.0, "Nb": 0.64}, "threshold_shift_V": -0.117, "largest_force_left_eV_per_angstrom": 0.096, "dopants": {"Li": {"effective_coordination_number": 3.01, "oxygen_bond_angstrom": 1.982, "share_of_its_oxygens_on_Si": 0.0, "share_of_its_oxygens_on_Hf": 1.0}, "Nb": {"effective_coordination_number": 4.59, "oxygen_bond_angstrom": 1.917, "share_of_its_oxygens_on_Si": 0.2, "share_of_its_oxygens_on_Hf": 0.56}}, "Si_O_Si_bridges": 45, "oxygens_on_one_Si": 6, "O_O_bonds": 0}, "structure_from_the_learned_potentials": {"cell_angstrom": [10.5, 10.5, 29.0], "elements": "Si O O O O O O O O O Si Si O Si O O O O O Si O O Si Si Si O O Si O O O O O Si Si Si Si O O O Si O Si O O Si O Si O O O O O O O Si Si O O Si O Si Si O O Si O O O O O Si Hf Hf O Hf Hf O O O Hf O Hf O O O O O O O O O O O Hf Hf O O O O O O O O O O O Hf O O O Hf O Hf Hf O Hf O O Hf O Hf Hf O O Hf O O Hf O O Hf Hf O Hf O O O Hf O Hf O O Hf O O O O O O Li Nb Nb O O Li O Nb O O O Nb O O O Nb O Nb", "tags": "010010000000111110100001100110100011110101010110101010110010011000011110111212122212222222211122112221121221121212111212122211122111212111121221111111111111111111111111", "positions_angstrom": [[1.001, 0.464, 6.214], [0.631, 9.07, 10.033], [0.733, 9.462, 5.587], [10.414, 1.648, 5.872], [2.536, 8.587, 11.697], [9.079, 9.995, 8.551], [3.467, 5.588, 7.426], [7.79, 6.24, 5.226], [2.524, 7.428, 5.6], [0.857, 7.606, 7.538], [3.625, 1.691, 6.677], [9.263, 5.832, 5.808], [5.551, 10.231, 14.79], [3.925, 9.346, 11.439], [5.482, 1.824, 12.992], [7.18, 4.501, 12.701], [7.27, 6.741, 11.642], [1.061, 4.887, 7.775], [0.319, 9.956, 12.675], [0.24, 6.236, 8.168], [2.949, 3.075, 7.164], [9.174, 3.035, 7.905], [0.988, 7.881, 5.936], [7.865, 5.21, 11.424], [2.082, 3.798, 11.031], [4.939, 6.402, 5.277], [7.831, 2.153, 5.848], [9.854, 2.157, 10.842], [0.184, 6.302, 9.752], [4.55, 7.909, 7.358], [4.923, 1.674, 10.32], [6.599, 3.22, 7.905], [0.977, 0.293, 7.819], [2.572, 4.368, 8.038], [4.324, 1.73, 11.855], [0.092, 10.264, 9.078], [0.293, 6.014, 11.345], [7.368, 9.051, 10.412], [10.41, 6.859, 5.216], [5.215, 8.457, 11.932], [3.802, 6.824, 6.393], [8.409, 2.428, 10.139], [9.294, 2.764, 6.282], [7.646, 4.731, 9.844], [5.089, 1.95, 6.01], [6.368, 7.867, 10.936], [2.809, 4.078, 9.601], [7.906, 3.385, 8.882], [0.585, 3.216, 10.789], [3.947, 0.714, 7.911], [3.685, 0.27, 12.168], [9.305, 6.053, 7.432], [0.075, 0.944, 10.125], [6.349, 5.993, 7.388], [1.685, 5.232, 11.712], [6.182, 1.229, 14.362], [7.565, 9.588, 8.881], [6.233, 4.165, 5.451], [0.263, 7.441, 12.087], [6.339, 5.727, 5.781], [6.504, 0.295, 8.656], [4.944, 0.499, 9.171], [0.924, 8.845, 11.635], [2.498, 0.951, 5.766], [7.126, 8.416, 7.862], [6.422, 2.822, 6.318], [9.533, 4.225, 5.556], [9.458, 5.208, 11.746], [5.647, 7.164, 9.666], [3.134, 2.871, 11.881], [4.319, 9.674, 9.886], [5.906, 7.376, 8.093], [10.497, 5.318, 18.259], [8.902, 2.757, 19.704], [7.798, 1.071, 14.196], [8.818, 7.017, 23.356], [5.349, 7.997, 19.599], [1.814, 8.272, 21.771], [3.572, 1.638, 20.014], [1.818, 0.297, 21.966], [3.567, 9.684, 22.255], [5.317, 8.272, 21.773], [7.013, 5.348, 18.268], [0.07, 5.868, 23.779], [3.567, 3.061, 23.726], [8.817, 5.545, 21.969], [0.067, 8.307, 23.728], [5.316, 3.021, 21.77], [7.063, 3.06, 23.725], [7.067, 8.31, 23.731], [3.568, 0.621, 23.78], [1.922, 9.213, 18.328], [3.47, 4.173, 20.093], [2.833, 2.693, 15.792], [3.568, 4.432, 22.255], [0.067, 9.682, 22.257], [8.791, 6.614, 17.719], [5.285, 6.464, 18.173], [0.068, 3.059, 23.724], [7.066, 0.62, 23.784], [1.818, 3.022, 21.77], [6.968, 4.165, 20.03], [0.1, 4.192, 20.062], [3.568, 5.87, 23.782], [3.628, 5.227, 16.456], [8.816, 8.272, 21.773], [5.319, 0.296, 21.965], [1.854, 2.725, 19.716], [1.96, 1.339, 18.015], [5.316, 5.546, 21.966], [10.45, 6.813, 19.724], [7.067, 9.683, 22.259], [3.716, 9.438, 20.168], [1.819, 7.017, 23.353], [5.456, 2.595, 19.618], [6.884, 4.816, 16.162], [0.188, 0.07, 18.333], [8.816, 0.296, 21.97], [0.066, 4.204, 16.249], [5.318, 1.768, 23.353], [7.019, 9.31, 20.017], [8.817, 1.768, 23.355], [5.317, 7.018, 23.355], [7.066, 5.871, 23.779], [4.786, 9.039, 17.804], [3.635, 0.169, 18.586], [5.16, 3.861, 18.023], [0.068, 0.62, 23.78], [1.818, 1.769, 23.353], [7.153, 6.835, 19.715], [0.076, 9.373, 20.12], [1.714, 7.84, 19.792], [7.066, 4.433, 22.255], [0.07, 1.557, 19.857], [0.068, 4.433, 22.254], [9.161, 9.287, 17.936], [3.51, 6.906, 19.896], [8.772, 4.103, 18.185], [8.75, 8.097, 19.556], [1.82, 5.547, 21.963], [6.563, 5.536, 14.33], [3.563, 8.311, 23.725], [8.816, 3.022, 21.771], [3.553, 5.405, 18.442], [1.775, 6.657, 17.951], [5.816, 2.192, 15.594], [7.312, 1.649, 19.631], [7.015, 8.46, 16.538], [5.285, 1.113, 18.226], [9.137, 9.424, 14.817], [8.539, 3.64, 16.304], [5.279, 8.676, 15.81], [1.644, 8.296, 16.516], [9.978, 1.782, 17.388], [8.234, 6.747, 14.719], [6.895, 0.131, 18.623], [0.839, 9.916, 16.327], [8.809, 7.951, 15.922], [1.714, 3.963, 18.094], [3.254, 8.439, 15.638], [5.508, 7.239, 14.697], [4.484, 3.664, 15.904], [9.512, 1.767, 12.365], [0.247, 1.672, 14.834], [0.208, 7.305, 15.865], [9.664, 0.56, 13.821], [4.865, 4.413, 14.29], [0.961, 2.624, 16.427]]}, "structure_after_r2SCAN": {"cell_angstrom": [10.5, 10.5, 29.0], "elements": "Si O O O O O O O O O Si Si O Si O O O O O Si O O Si Si Si O O Si O O O O O Si Si Si Si O O O Si O Si O O Si O Si O O O O O O O Si Si O O Si O Si Si O O Si O O O O O Si Hf Hf O Hf Hf O O O Hf O Hf O O O O O O O O O O O Hf Hf O O O O O O O O O O O Hf O O O Hf O Hf Hf O Hf O O Hf O Hf Hf O O Hf O O Hf O O Hf Hf O Hf O O O Hf O Hf O O Hf O O O O O O Li Nb Nb O O Li O Nb O O O Nb O O O Nb O Nb", "tags": "010010000000111110100001100110100011110101010110101010110010011000011110111212122212222222211122112221121221121212111212122211122111212111121221111111111111111111111111", "positions_angstrom": [[1.001, 0.464, 6.214], [0.652, 9.069, 9.996], [0.733, 9.462, 5.587], [10.414, 1.648, 5.872], [2.566, 8.574, 11.646], [9.079, 9.995, 8.551], [3.467, 5.588, 7.426], [7.79, 6.24, 5.226], [2.524, 7.428, 5.6], [0.857, 7.606, 7.538], [3.625, 1.691, 6.677], [9.263, 5.832, 5.808], [5.547, 10.258, 14.546], [3.939, 9.36, 11.408], [5.533, 1.84, 12.836], [7.199, 4.365, 12.549], [7.183, 6.679, 11.69], [1.061, 4.887, 7.775], [0.375, 9.99, 12.588], [0.24, 6.236, 8.168], [2.949, 3.075, 7.164], [9.174, 3.035, 7.905], [0.988, 7.881, 5.936], [7.88, 5.189, 11.363], [2.055, 3.801, 11.014], [4.939, 6.402, 5.277], [7.831, 2.153, 5.848], [9.837, 2.161, 10.788], [0.188, 6.316, 9.749], [4.55, 7.909, 7.358], [4.886, 1.706, 10.253], [6.599, 3.22, 7.905], [0.977, 0.293, 7.819], [2.572, 4.368, 8.038], [4.306, 1.748, 11.787], [0.092, 10.262, 9.065], [0.3, 6.03, 11.34], [7.399, 9.013, 10.409], [10.41, 6.859, 5.216], [5.229, 8.489, 11.914], [3.802, 6.824, 6.393], [8.374, 2.419, 10.119], [9.294, 2.764, 6.282], [7.7, 4.768, 9.777], [5.089, 1.95, 6.01], [6.367, 7.859, 10.939], [2.802, 4.089, 9.6], [7.906, 3.385, 8.882], [0.548, 3.242, 10.756], [3.947, 0.714, 7.911], [3.675, 0.287, 12.117], [9.305, 6.053, 7.432], [0.085, 0.962, 10.086], [6.349, 5.993, 7.388], [1.672, 5.225, 11.715], [6.202, 1.257, 14.219], [7.565, 9.588, 8.881], [6.233, 4.165, 5.451], [0.294, 7.459, 12.072], [6.339, 5.727, 5.781], [6.504, 0.295, 8.656], [4.946, 0.503, 9.153], [0.96, 8.848, 11.589], [2.498, 0.951, 5.766], [7.126, 8.416, 7.862], [6.422, 2.822, 6.318], [9.533, 4.225, 5.556], [9.451, 5.256, 11.737], [5.661, 7.153, 9.666], [3.096, 2.859, 11.85], [4.35, 9.67, 9.861], [5.906, 7.376, 8.093], [10.432, 5.322, 17.904], [8.883, 2.717, 19.287], [7.827, 1.146, 14.175], [8.755, 6.978, 22.973], [5.283, 7.977, 19.239], [1.751, 8.232, 21.388], [3.508, 1.606, 19.651], [1.754, 0.258, 21.583], [3.504, 9.644, 21.872], [5.254, 8.232, 21.39], [6.927, 5.319, 17.941], [0.007, 5.828, 23.396], [3.504, 3.021, 23.343], [8.754, 5.506, 21.586], [0.004, 8.268, 23.345], [5.252, 2.982, 21.387], [7.0, 3.02, 23.342], [7.003, 8.271, 23.348], [3.505, 0.581, 23.397], [1.848, 9.237, 17.931], [3.41, 4.141, 19.736], [2.789, 2.728, 15.476], [3.504, 4.393, 21.872], [0.004, 9.643, 21.874], [8.741, 6.637, 17.382], [5.221, 6.456, 17.834], [0.005, 3.02, 23.341], [7.003, 0.581, 23.401], [1.754, 2.983, 21.387], [6.886, 4.132, 19.667], [0.041, 4.161, 19.679], [3.505, 5.83, 23.399], [3.578, 5.266, 16.11], [8.753, 8.232, 21.39], [5.256, 0.257, 21.582], [1.802, 2.708, 19.357], [1.893, 1.351, 17.642], [5.253, 5.507, 21.583], [10.398, 6.804, 19.374], [7.004, 9.643, 21.876], [3.628, 9.407, 19.786], [1.756, 6.978, 22.97], [5.405, 2.561, 19.248], [6.762, 4.813, 15.846], [0.114, 0.075, 17.971], [8.753, 0.256, 21.587], [0.015, 4.256, 15.935], [5.255, 1.728, 22.97], [6.952, 9.292, 19.631], [8.754, 1.729, 22.972], [5.254, 6.978, 22.972], [7.002, 5.832, 23.396], [4.675, 9.0, 17.447], [3.556, 0.167, 18.221], [5.078, 3.863, 17.692], [0.005, 0.581, 23.397], [1.755, 1.73, 22.97], [7.098, 6.812, 19.364], [0.017, 9.357, 19.732], [1.656, 7.854, 19.398], [7.003, 4.394, 21.872], [0.04, 1.515, 19.542], [0.005, 4.394, 21.871], [9.094, 9.288, 17.567], [3.434, 6.888, 19.533], [8.696, 4.134, 17.828], [8.687, 8.075, 19.192], [1.757, 5.508, 21.58], [6.496, 5.55, 14.032], [3.5, 8.272, 23.342], [8.753, 2.982, 21.388], [3.485, 5.398, 18.098], [1.703, 6.683, 17.573], [5.771, 2.231, 15.416], [7.278, 1.638, 19.215], [6.934, 8.446, 16.243], [5.225, 1.068, 17.875], [9.003, 9.372, 14.49], [8.483, 3.62, 15.956], [5.202, 8.677, 15.508], [1.579, 8.317, 16.123], [9.911, 1.868, 17.14], [8.179, 6.69, 14.472], [6.859, 0.114, 18.21], [0.718, 9.933, 15.945], [8.737, 7.924, 15.649], [1.68, 3.989, 17.758], [3.171, 8.503, 15.22], [5.427, 7.234, 14.411], [4.436, 3.707, 15.559], [9.447, 1.729, 12.278], [0.296, 1.709, 14.604], [0.158, 7.329, 15.471], [9.662, 0.539, 13.712], [4.796, 4.418, 13.928], [0.943, 2.69, 16.132]]}, "run_times": ["melt and quench of 2 cells with the learned potential PET-MAD, 64 runs (168 atoms): 2,368 to 6,025 s each on 4 vCPUs (AMD EPYC, Intel Xeon).", "r²SCAN relaxation, 128 runs (168 atoms): 86 to 1,017 s each on 16 vCPUs (AMD EPYC, Intel Xeon).", "HSE06 single point, 4 runs (168 atoms): 381 to 480 s each on 16 vCPUs (AMD EPYC)."]}